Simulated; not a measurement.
{"material": "amorphous Al₃₂Zn₂₅P₂₃B₂₀ oxide", "nominal_atomic_percent": {"Al": 12.28, "B": 7.68, "O": 61.61, "P": 8.83, "Zn": 9.6}, "how_its_cells_were_made": "The learned potential PET-MAD-S 1.6 cooled 6 melts of about 102 atoms (starting temperature 3900 to 4200 K) at 110 K/ps, with its pressure corrected to DFT's, to 45% of their starting temperature, and then to 300 K in a few ps. VASP, in r²SCAN+rVV10 without spin, then relaxed each glass's atoms and volume at 0 K. Springs kept the hot anions from pairing. So fast a quench leaves more disorder than a real glass has, and the composition may really crystallise or unmix.", "caution": "Some of these results are doubtful; see the notes after them.", "cell": "Number 6 of 6. One cell's values scatter about the glass's.", "atoms_in_the_cell": {"Al": 13, "B": 8, "O": 64, "P": 9, "Zn": 10}, "structure": {"method": "A learned potential's quench, last relaxed in r²SCAN+rVV10 by our DFT code.", "cubic_cell_side_angstrom": 10.883, "positions_angstrom": {"Al": [[8.54, 4.51, 0.0], [8.95, 7.41, 6.78], [5.45, 0.58, 1.84], [0.32, 4.15, 1.54], [10.43, 5.99, 8.74], [7.95, 0.85, 3.45], [7.37, 9.88, 8.62], [0.99, 1.13, 5.24], [10.18, 3.03, 8.74], [9.45, 4.6, 6.25], [5.13, 6.99, 7.46], [6.07, 2.68, 4.62], [7.65, 9.47, 5.6]], "B": [[10.58, 3.33, 4.18], [8.3, 1.16, 9.25], [5.41, 0.1, 4.8], [8.1, 0.2, 0.55], [3.25, 0.41, 3.67], [1.03, 1.95, 10.39], [5.27, 8.84, 1.78], [4.63, 9.88, 7.93]], "O": [[5.8, 10.53, 8.26], [10.53, 2.18, 4.94], [7.63, 2.57, 3.79], [3.57, 10.76, 7.77], [9.38, 10.54, 0.59], [9.67, 0.43, 2.94], [2.01, 0.96, 3.87], [5.26, 1.99, 0.8], [7.58, 0.3, 10.15], [0.97, 3.82, 8.06], [7.76, 8.82, 7.23], [8.26, 0.13, 5.08], [5.94, 9.68, 5.24], [9.36, 3.11, 7.15], [4.0, 10.83, 4.7], [7.15, 5.63, 3.82], [2.23, 1.31, 10.53], [5.14, 7.95, 2.64], [0.46, 3.43, 3.11], [9.78, 4.59, 9.58], [1.8, 8.92, 6.09], [2.81, 3.41, 2.01], [5.84, 6.75, 5.72], [5.68, 1.33, 5.71], [8.71, 2.36, 9.63], [0.09, 10.67, 5.97], [8.54, 8.03, 5.04], [0.81, 6.72, 9.64], [10.27, 8.9, 2.27], [4.73, 2.84, 3.51], [0.74, 7.19, 4.51], [0.32, 1.66, 9.25], [8.45, 0.47, 8.08], [9.73, 4.37, 4.56], [7.96, 5.68, 6.25], [7.18, 3.6, 0.67], [10.37, 8.45, 6.9], [10.27, 5.94, 6.99], [7.75, 6.14, 10.68], [5.28, 3.81, 9.94], [4.53, 8.56, 7.69], [2.13, 9.07, 3.58], [3.7, 0.43, 2.36], [3.39, 3.0, 7.86], [2.28, 7.77, 0.47], [4.01, 5.71, 7.35], [0.94, 9.86, 8.27], [7.37, 8.54, 9.87], [6.09, 0.45, 3.54], [0.82, 10.72, 1.51], [1.01, 5.68, 1.04], [2.12, 3.96, 5.82], [7.43, 0.59, 1.64], [2.95, 5.59, 10.33], [6.41, 6.57, 8.62], [6.08, 4.2, 5.59], [0.58, 2.78, 0.48], [3.82, 5.16, 3.6], [1.67, 1.71, 6.76], [5.04, 4.39, 1.55], [8.88, 6.99, 8.66], [9.45, 4.51, 1.49], [5.43, 9.84, 1.01], [3.23, 7.33, 5.0]], "P": [[10.27, 10.4, 1.89], [2.01, 3.19, 7.12], [5.67, 3.42, 0.45], [1.94, 8.09, 4.73], [0.54, 9.5, 6.89], [6.74, 5.55, 5.27], [4.01, 3.96, 2.72], [1.79, 6.42, 10.81], [7.55, 7.07, 9.5]], "Zn": [[2.07, 0.39, 8.85], [9.98, 7.97, 3.9], [8.33, 4.25, 3.02], [3.86, 4.67, 8.95], [4.51, 1.45, 7.23], [1.65, 8.91, 1.75], [9.09, 1.34, 6.33], [2.2, 1.58, 1.64], [3.4, 5.36, 5.53], [4.91, 8.21, 4.54]]}}, "density": {"method": "The volume that VASP's r²SCAN+rVV10 gave after the learned potential's quench.", "known_error": "It was 4% from the measured density (root mean square) in 45 oxide glasses and dense films.", "g_per_cm3": 3.08}, "thermal_conductivity": {"method": "Calculated by the harmonic theory of Allen and Feldman, in r²SCAN+rVV10 without spin, by our plane-wave PAW DFT code. That relaxed the cell's atoms again at its volume, to 0.003 eV/Å, and found its force constants by perturbation theory, at 500 eV and Γ. They were interpolated to 4×4×4 wavevectors, with the long-ranged forces of the Born charges. A mode's diffusivity sums its couplings to the others by the heat flux, and we gave that sum's delta function a Gaussian's standard deviation of 1.4 meV, which is four spacings of the lower half of the modes. The modes have Bose–Einstein statistics, and the structure is frozen at every temperature. Anharmonicity, the long free paths of sound waves, any electrons' heat and a film's interfaces are left out.", "known_error": "It usually reads low, and it failed its check on films. For about 55 bulk oxide glasses at room temperature, it gave a median 0.8 of the measured value, and 0.65 to 1.1 for eight in ten. About a quarter of those were measured as diffusivities, which we multiplied by our own heat capacities. For 19 oxide and nitride films the median was 0.8 too, but that range was 0.5 to 1.6, and it predicted the changes between one laboratory's films no better than assuming none. In–Zn and In–Ga–Zn oxides read 0.45 to 0.75, and no oxide of Hf or Zr could be checked. Other temperatures are nearly unchecked, and the cold values can be much lower still, as Si₃N₄'s was at 100 K.", "cautions": ["Some of these results are doubtful; see the notes after them."], "at_300_k_w_per_m_k": 0.669, "along_x_y_and_z_at_300_k_w_per_m_k": [0.644, 0.744, 0.619], "by_temperature_w_per_m_k": {"100 K": 0.377, "150 K": 0.492, "200 K": 0.571, "250 K": 0.627, "300 K": 0.669, "400 K": 0.726, "500 K": 0.761, "600 K": 0.784}, "notes_on_the_results": {"cautions": ["In this cell, some interpolated modes away from Γ are imaginary, and are left out."]}}, "dielectric_response": {"method": "Perturbation theory in r²SCAN+rVV10 by our DFT code, on a shifted 2×2×2 mesh, with the ions' part from the harmonic modes at Γ. One soft mode can dominate that part in a cell.", "known_error": "These weren't themselves checked against measurements. In 356 oxide cells both constants were a median 2% above those of a method in VASP, whose static constant erred by about 25% against measured oxides. That one was 1.6 to 1.8 times too high for five of nine films with much La or Zr, and only 0.4 to 0.6 of the four highest measured constants, those of Nb₂O₅, SrTa₂O₆, LaLuO₃ and a bismuth borate.", "electronic_dielectric_constant": 2.56, "static_dielectric_constant": 6.75, "mean_born_charges_e": {"Al": 2.81, "B": 2.06, "O": -1.65, "P": 3.47, "Zn": 2.1}}, "notes_on_the_results": {"caution": ["In this cell, as last relaxed in r²SCAN+rVV10 by our DFT code, boron has only two neighbours within 2 Å at 1 of 8 sites. The learned potential's fast quench often leaves such atoms, which a real glass needn't have. In r²SCAN+rVV10, cells with them typically have a harmonic mode at 1,800 to 2,100 cm⁻¹, which cells without them lack."]}, "run_times": ["r²SCAN+rVV10 relaxation, perturbation theory with a field and Allen–Feldman sums in our DFT code (104 atoms): 480 s on 16 vCPUs (AMD EPYC)."]}